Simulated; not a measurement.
{"formula": "Cu2HgO4", "space_group": "I4_1/a", "property": "point defect", "of": {"defect": "In on Hg's site"}, "method": {"name": "HSE06 supercell at one k-point, with the atoms held where r²SCAN left them after a search in PBEsol, and corrected for its size", "program": "VASP 6.6.1, with our DFT code for the band gap and the permittivities, and pydefect 0.10.1 for the correction"}, "notes": ["Only the nearest neighbours are listed, so longer bonds may be left out."], "caution": "Some of these results are doubtful; see the notes after them.", "structure": {"origin_choice": 2, "cell": {"a": 5.762, "c": 9.348}, "sites": [["Cu", "8c", 0, 0, 0], ["Hg", "4b", 0, 0.25, 0.625], ["O", "16f", 0.1367, 0.0211, 0.824]], "relaxed_in": "r²SCAN", "starting_structure": "a calculated one, made by putting other elements into a structure from the Materials Project or the Crystallography Open Database and relaxing it with the learned potential PET-OMat"}, "values": {"host_band_gap_eV": 1.61, "stable_charges": [1, 0], "further_charges_may_be_stable": true, "transition_levels": [{"charges": "+1/0", "above_valence_band_eV": null, "below_conduction_band_eV": null}]}, "ground_state": {"method": "r²SCAN", "program": "our DFT code", "energy_above_hull_meV_per_atom": 0, "magnetic_order": "none"}, "notes_on_the_results": {"notes": ["Charges from +1 to −1 were calculated, in a supercell of 84 atoms whose images lie 10.2 Å apart. There, at one mean-value k-point, away from Γ, VASP relaxed ten defect structures with PBEsol, and then, with r²SCAN, the best at each charge that the defect held. A relaxation stops, often at its first step in the second functional, once it is predicted to gain under 4 meV more in the first or 8 meV in the second, and that gain is counted. One that runs out of steps may have up to 50 meV left. The size correction (after Kumagai and Oba) uses a static permittivity of 14.0 to 18.8 by axis, from our DFT code's perturbation theory with r²SCAN. That functional gives this crystal a direct gap of only 0.51 eV, so the permittivity is a rough one, from a coarse k-mesh that avoids the points of high symmetry.", "VASP then ran HSE06 on two of the defect's structures and on the perfect cell, with the atoms held. Those are the states that were stable in r²SCAN or might become so, and the hybrid hasn't tested any other charge. The valence-band top is the perfect cell's highest level, moved by r²SCAN's step from its k-point to the true top, and the gap of 1.6 eV is HSE06's by our DFT code. These values leave out spin–orbit coupling, which narrows the ground state's gap by 0.02 eV.", "As the Fermi level rises through the gap, the defect's charge goes from +1 to 0. (+1/0) isn't settled: at a charge of 0, no state was found that holds its electron, but with a calculated band mass of 3.9 free-electron masses that would be bound too tightly for a hydrogen-like model. It isn't known whether the defect can turn negative.", "Counting from the valence-band top, the study from r²SCAN's energies, in the same gap, has (+1/0) not settled.", "At a charge of +1, it has 8 O at 2.31 to 2.34 Å, where Hg had 8 O at 2.41 to 2.52 Å.", "In HSE06 some of the charge is in a band at a charge of 0, so that state is left out.", "At a charge of −1 the extra electrons spread widely from each of the search's usual starting structures that settled in PBEsol, whose conduction band lies too low. So four distorted starting structures were relaxed again at a k-point where that band lies 0.16 eV higher. None gave a settled structure with those electrons localised in the gap. A DX centre isn't ruled out.", "These further numbers aren't settled. A state at a charge of 0 isn't counted, since some of the charge is in a band. If it is counted, then by HSE06's own states, at +1 and 0, (+1/0) lies 0.23 eV below the conduction-band bottom. The energy of so spread an electron depends on the cell. At its one k-point, the perfect crystal's lowest empty level lies 0.12 eV above the conduction-band bottom, and the electron gains up to 0.14 eV by exchange with itself.", "The remaining notes are on the crystal's structure and ground state.", "Learned potentials relaxed some other structures of this formula and put them higher, and DFT didn't calculate them, so one may still be lower.", "In r²SCAN, a gap as narrow as this crystal's is often half the real one, or less."], "on_the_method": {"known_error": "Twenty donors' levels were 0.13 eV from measured ones on average, but the eight deeper than 0.1 eV were 0.3 off and the worst 1.2."}}, "run_times": {"this_property": ["Our DFT code, r²SCAN single point (14 atoms, 4×4×4 k-mesh): 6 s on 4 vCPUs (Intel Xeon).", "Our DFT code, HSE06 single point with band energies (14 atoms, 5×5×5 k-mesh, bands at 1 k-point): 1.8 min on 16 vCPUs (Intel Xeon).", "Our DFT code, r²SCAN single point with band energies (14 atoms, 5×5×5 k-mesh, bands at 4 k-points): 6 s on 4 vCPUs (Intel Xeon).", "Our DFT code, r²SCAN DFPT permittivity and Born charges with their ground state (14 atoms, 4×4×4 k-mesh): 4.7 min on 16 vCPUs (Intel Xeon).", "Our DFT code, r²SCAN DFPT Γ-point phonons with their ground state (14 atoms, 4×4×4 k-mesh): 16 min on 16 vCPUs (Intel Xeon).", "pydefect, finite-size charge corrections, 10 runs: 2 to 3 s each on 4 vCPUs, summing to 21 s.", "Its runs, timed or not, include those on the perfect crystal, and the semilocal search for the defect's structures."]}}